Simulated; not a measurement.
{"formula": "Ca2AgGe2Si", "space_group": "Fmmm", "property": "electric field gradients and quadrupole couplings", "method": {"name": "r²SCAN", "program": "dft", "known_error": "In our tests on 74 crystals, 83 quadrupole couplings of various elements lay typically 10% from the measured ones, and within 25% four times in five, though small ones can be far off."}, "notes": ["The gradients are for atoms at rest. Vzz is the tensor's principal value of largest size. A coupling is the size of eQVzz/h, for the isotope's tabulated quadrupole moment Q (Stone, IAEA, INDC(NDS)-0833, 2021). A site's number counts its element's sites in the structure's order."], "caution": "Some of these results are doubtful; see the notes after them.", "structure": {"cell": {"a": 8.443, "b": 8.658, "c": 14.649}, "sites": [["Ca", "8f", 0.25, 0.25, 0.25], ["Ca", "8h", 0, 0.2478, 0], ["Ag", "8i", 0, 0, 0.3293], ["Ge", "16n", 0.2552, 0, 0.417], ["Si", "8i", 0, 0, 0.1633]], "relaxed_in": "r²SCAN", "starting_structure": "a guess, made by putting other elements into a known structure and scaling its cell"}, "values": {"sites": {"Ca1": {"Vzz_1e21_V_per_m2": -0.31, "asymmetry": 0.38, "Vzz_axis": "along a", "isotope": "43Ca", "quadrupole_coupling_size_MHz": 0.309, "highest_NQR_line_MHz": 0.065}, "Ca2": {"Vzz_1e21_V_per_m2": 0.37, "asymmetry": 0.26, "Vzz_axis": "along b", "isotope": "43Ca", "quadrupole_coupling_size_MHz": 0.362, "highest_NQR_line_MHz": 0.077}, "Ag": {"Vzz_1e21_V_per_m2": 12.3, "asymmetry": 0.22}, "Ge": {"Vzz_1e21_V_per_m2": 4.59, "asymmetry": 0.06, "isotope": "73Ge", "quadrupole_coupling_size_MHz": 21.8, "highest_NQR_line_MHz": 3.62}, "Si": {"Vzz_1e21_V_per_m2": 2.02, "asymmetry": 0.08}}}, "ground_state": {"method": "r²SCAN", "program": "dft", "energy_above_hull_meV_per_atom": 3, "magnetic_order": "none"}, "notes_on_the_results": {"notes": ["At Ag, Ge and Si, a coarser mesh of k-points may change the gradient by up to a quarter, or by 0.04 × 10²¹ V/m² where it is small."]}, "run_times": {"this_property": ["r²SCAN single point with electric field gradients, 2 runs (12 atoms): 12 s (360 k-points) and 24 s (864 k-points) on 16 vCPUs (Intel Xeon)."]}}